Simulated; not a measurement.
{"formula": "Ba2Eu2BiSbO", "space_group": "I4mm", "property": "magnetic ground state among collinear orders", "method": {"name": "r²SCAN+rVV10", "program": "dft", "known_error": "On compounds whose moments are Eu's in our tests, it told rightly whether a magnet has a net moment or is an antiferromagnet in 40 of 65, gave a net moment to 25 of the 51 antiferromagnets, and gave moments to all 6 that have no magnetic order. Its competing phases and elements may have used any of our builds. Put on one zero, their energies agreed within 0.13 meV per atom in nine of ten, but about one magnetic run in fifty ended in another state."}, "notes": ["The moments are spins alone, and a site's is that within a sphere whose radius is about 0.4 of its atom's shortest bond.", "The values with spin–orbit coupling rest on a further run, with no atom moved and the spins started along c. All the others leave it out.", "The polarisation is averaged over about 0.1 eV.", "r²SCAN can make the volume of a compound of divalent Eu 5% too small."], "caution": "Some of these results are doubtful; see the notes after them.", "structure": {"cell": {"a": 5.007, "c": 17.887}, "sites": [["Ba", "2a", 0, 0, 0], ["Ba", "2a", 0, 0, 0.3342], ["Eu", "4b", 0, 0.5, 0.1642], ["Bi", "2a", 0, 0, 0.7962], ["Sb", "2a", 0, 0, 0.5365], ["O", "2a", 0, 0, 0.163]], "relaxed_in": "r²SCAN+rVV10", "starting_structure": "a calculated one from the Open Quantum Materials Database"}, "values": {"magnetic_order": "ferromagnetic", "kind_of_order_is_decided_in_this_method": false, "net_moment_μB_per_formula_unit": 13.98, "magnetisation_T": 0.73, "site_moments_μB": {"Eu": 6.68, "Bi": -0.06, "Sb": -0.06, "O": -0.08}, "spin_polarisation_at_fermi_level_percent": 68, "with_spin_orbit": {"sizes_of_spin_moments_μB": {"Eu": 6.65}, "net_spin_moment_μB_per_formula_unit": 13.94}, "without_it_on_the_same_k_points": {"sizes_of_spin_moments_μB": {"Eu": 6.68}, "net_spin_moment_μB_per_formula_unit": 13.97}, "list_of_orders": [{"order": "parallel spins", "energy_meV_per_magnetic_atom": 0}, {"order": "spins opposed in none of the Eu–Eu pairs at 3.54 Å, none at 5.01 Å and all at 8.94 Å", "energy_meV_per_magnetic_atom": 0.3}, {"order": "spins opposed in 1/4 of the Eu–Eu pairs at 3.54 Å, half at 5.01 Å and none at 8.94 Å", "energy_meV_per_magnetic_atom": 17.6}, {"order": "spins opposed in half of the Eu–Eu pairs at 3.54 Å, half at 5.01 Å and half at 8.94 Å", "energy_meV_per_magnetic_atom": 29}, {"order": "spins opposed in half of the Eu–Eu pairs at 3.54 Å, all at 5.01 Å and none at 8.94 Å", "energy_meV_per_magnetic_atom": 29}]}, "ground_state": {"method": "r²SCAN+rVV10", "program": "dft", "energy_above_hull_meV_per_atom": 0}, "notes_on_the_results": {"notes": ["By their coarse meshes of k-points, the list's energies can be several meV off.", "The magnetic order is undecided, since the lowest states are too close to rank with confidence. One of them has opposed spins and no net moment, and the values are for another. The pairs that O bridges at over 140° are Eu–O–Eu at 5.01 Å (179°).", "This is the lowest state found from nine collinear starts. The list's distances and energies, per Eu, are from rougher runs with fewer k-points, on the structure relaxed from parallel spins. With the full k-points, and relaxed only where that promised a gain, the best other state lies 0.2 meV per Eu higher. The list leaves out further states, from +29 up.", "It isn't a half-metal: the minority spin has a gap of 0.75 eV, but the Fermi level lies 0.25 eV above it. r²SCAN puts europium's filled 4f states too high, which often closes a gap, and then makes its magnetic order and spin polarisation unreliable. In that functional the crystal's electrons nearly fill whole bands, so the real one may well be a semiconductor.", "Spin–orbit coupling takes the ground state's density of states at the Fermi level from 0.08 to 0.69 per eV per atom. So large a change may come from a sharp peak, and is then unreliable.", "r²SCAN+rVV10 can choose the wrong magnetic order in a metal."]}}